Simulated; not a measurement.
{"formula": "CaFe2O(BO3)2", "space_group": "R32", "property": "Bader charges", "method": {"name": "r²SCAN+U (U = 2.5 eV on Fe), with Bader's analysis of the density", "program": "our DFT code", "known_error": "In our tests on over 100 crystals, our DFT code's and VASP's mean charges of an element differed by 0.01 e in the median, and by about 0.3 e at most, in perchlorates, where our DFT code's match a calculation with all the electrons."}, "notes": ["Sites are numbered by element in the order of the structure's list, and are given only where an element's atoms differ by 0.05 e or more.", "A Bader charge is not an oxidation state: in a salt it's usually smaller, and in an alloy it also counts how the atoms share the space.", "Our own script averages the atoms' charges, and gives any maximum of the density on a bond between two like atoms of a non-metal or metalloid to those atoms.", "The remaining notes are on the crystal's structure and ground state.", "In our tests on oxides, the gap in r²SCAN with a U missed measured ones by 0.5 eV on average, and was about as often too wide as too narrow.", "r²SCAN+U can choose the wrong magnetic order, or give one to a crystal that really has none."], "values": {"mean_charges_e": {"Ca": 1.66, "Fe": 1.88, "B": 2.42, "O": -1.47}, "charges_of_unlike_sites_e": {"O1": -1.16, "O2": -1.52}, "mean_basin_volumes_Å3": {"Ca": 12.2, "Fe": 10.1, "B": 1.7, "O": 17.2}}, "structure": {"cell": {"a": 4.927, "c": 24.367}, "sites": [["Ca", "3a", 0, 0, 0], ["Fe", "6c", 0, 0, 0.4271], ["B", "6c", 0, 0, 0.2702], ["O", "3b", 0, 0, 0.5], ["O", "18f", 0.0145, 0.7289, 0.2716]], "relaxed_in": "r²SCAN+U (U = 2.5 eV on Fe)", "starting_structure": "a calculated one from the Alexandria database"}, "ground_state": {"method": "r²SCAN+U", "program": "our DFT code", "energy_above_hull_meV_per_atom": 73, "magnetic_order": "antiferromagnetic"}, "notes_on_the_results": {"notes": ["The basins leave out 8% of the cell, where the density is under 0.001 electrons per bohr³."]}, "run_times": {"this_property": ["Our DFT code, r²SCAN+U single point with Bader charges (24 atoms, 128 k-points, spin-polarised): 59 s on 16 vCPUs (AMD EPYC)."]}}